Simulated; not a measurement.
{"material": "amorphous SiO₂/largely crystalline HfO₂ with an oxide layer of Nb, at 3.6×10¹⁴ cations/cm²", "family": "thinner and thicker dipole layers between amorphous silica and largely crystalline hafnia", "design": {"dopant": "Nb", "codopant": null, "share": 50, "cations": 4}, "added_cations_1e14_per_cm2": {"Nb": 3.63}, "method": "Learned potentials made this structure. NEP89 quenched the two films, and PET-MAD relaxed them, and then, with every mass set to 25 u, melted the middle of the stack at 5000 K, held it at 3200 K for 4.5 ps, cooled it to 1400 K in 9 ps and then to 100 K, and relaxed it. r²SCAN at 500 eV (PAW, Γ point, dipole correction) then relaxed it for up to 12 steps, towards 0.12 eV/Å. Atoms tagged 0 stayed where the potentials put them, and those tagged 2 moved as one body. The undoped stacks' and crystalline oxides' values were calculated beforehand in the DFT code, with the same PAW files. A threshold shift is the vacuum step of a blank, which is the same stack with a layer of HfO₂, less this stack's. The blank's layer has as many cations as this one. What HSE06 adds to the blank is taken from a blank with eight. No cell was tested for whether bonds still join the silica to the hafnia.", "check_against_measurements": "At this dose the method failed its check. With La, Al and Y, mean shifts from the blank were 0.165 V off, where predicting no shift gives 0.166, though the three came out in the measured order. From the stack with no layer, which wasn't the check's zero, they were 0.05 V off. The measured values were interpolated or scaled from other doses, and the other elements and quantities are unchecked at this one. No measured shift was compared for Nb.", "limits": "There is no silicon channel, gate metal or fixed charge, and the layer was put at the interface by hand. The potentials have no explicit long-range electrostatics. PET-MAD's energies favour large dipoles more than r²SCAN's do, so it probably exaggerates differences between layers. The slab's free faces can set its gap. The melt's height is fixed by an assumed volume for each oxide, which the added thickness mostly repeats.", "note": "This is one small glass. Its step scatters from glass to glass by 0.6 to 1.2 V, depending on the layer, so only the mean of many is a prediction. A state's shares are as the DFT code divides it among the atoms, and another division would give other shares.", "zero_of_the_shifts": "The blank only adds HfO₂ to HfO₂, which should shift nothing, yet its vacuum step lies 0.21 ± 0.05 V from that of the stack with no layer, for an unknown cause. So the zero of these shifts is unsure by about that much, and those from the blank were mostly more negative than the measured ones.", "threshold_shift_of_all_cells_V": {"mean": -0.245, "standard_error": 0.067, "cells": 128, "mean_from_the_stack_with_no_layer": -0.032}, "r2SCAN": {"vacuum_step_hafnia_less_silica_eV": -1.446, "slab_gap_eV": 3.542, "highest_filled_state_shares": {"O": 0.95, "Si": 0.02, "Hf": 0.03, "Nb": 0.01}, "lowest_empty_state_shares": {"O": 0.32, "Si": 0.01, "Hf": 0.01, "Nb": 0.65}, "threshold_shift_V": 0.091, "largest_force_left_eV_per_angstrom": 0.1, "dopants": {"Nb": {"effective_coordination_number": 4.19, "oxygen_bond_angstrom": 1.888, "share_of_its_oxygens_on_Si": 0.5, "share_of_its_oxygens_on_Hf": 0.31}}, "Si_O_Si_bridges": 43, "oxygens_on_one_Si": 10, "O_O_bonds": 0}, "structure_from_the_learned_potentials": {"cell_angstrom": [10.5, 10.5, 29.0], "elements": "O O O O O O Si Si O Si Si O Si Si O O O Si O O O O O Si O Si O O O O O O Si O O Si Si Si O Si O O O O Si O O O Si O O Si Si Si O Si O O O Si O Si O O O Si O O O Si O O O Hf O Hf O O Hf O O O O O Hf Hf O O O O O O Hf O Hf O O O O Hf O O O O O O Hf Hf Hf Hf O O Hf O O O Hf Hf O O O Hf O O O Hf Hf Hf O Hf O O O Hf Hf O O Hf O O O O O Hf Nb Nb Nb O O O O Nb O O O O O O", "tags": "01001011010111000000111110000110010111011001010100001110001000111111111121122112221212221211211211112221111212112222212221212222212112111211211111111111111111", "positions_angstrom": [[6.141, 8.973, 7.749], [10.493, 3.272, 12.285], [9.391, 1.949, 9.509], [10.166, 5.298, 6.703], [1.552, 7.989, 10.211], [6.963, 2.756, 8.862], [8.337, 3.212, 9.643], [0.654, 8.211, 14.793], [1.742, 6.793, 5.931], [3.157, 8.4, 10.547], [8.683, 5.002, 7.309], [8.713, 0.465, 11.547], [8.949, 3.688, 12.593], [3.068, 9.408, 13.421], [5.403, 3.307, 6.904], [3.148, 7.397, 8.108], [1.824, 9.548, 8.432], [3.17, 6.574, 6.703], [3.683, 3.306, 8.882], [4.172, 9.455, 9.498], [6.933, 9.026, 11.517], [4.972, 5.383, 13.568], [8.944, 7.264, 11.41], [3.71, 3.337, 10.565], [4.006, 7.019, 10.698], [0.199, 6.823, 6.453], [8.494, 9.266, 7.025], [4.538, 7.1, 5.975], [6.724, 8.22, 5.454], [4.124, 2.01, 11.43], [3.794, 0.355, 13.611], [7.877, 6.436, 7.088], [0.592, 8.653, 9.019], [2.236, 3.776, 11.082], [10.077, 9.801, 9.502], [9.027, 0.427, 9.963], [9.872, 6.499, 12.502], [7.194, 9.747, 15.134], [7.638, 0.006, 9.263], [7.357, 7.479, 11.692], [4.91, 2.678, 13.947], [3.407, 5.007, 6.955], [8.854, 4.558, 8.882], [9.001, 5.244, 13.08], [5.357, 8.448, 6.392], [5.081, 2.815, 17.852], [4.016, 9.436, 6.734], [3.73, 7.969, 13.839], [8.147, 7.855, 6.243], [7.968, 3.675, 6.624], [6.979, 1.038, 6.916], [7.304, 10.127, 7.737], [4.742, 1.458, 12.852], [5.126, 5.89, 10.312], [8.084, 9.871, 13.778], [4.506, 4.257, 7.87], [0.11, 7.644, 7.855], [5.345, 5.358, 8.784], [7.0, 7.115, 13.236], [3.329, 9.028, 8.182], [9.567, 7.525, 5.475], [6.842, 2.643, 7.252], [8.096, 3.53, 11.212], [10.368, 8.808, 16.036], [2.976, 9.32, 11.825], [7.456, 10.327, 12.347], [4.732, 4.503, 11.044], [5.541, 6.28, 15.783], [6.553, 6.501, 10.712], [1.242, 4.304, 12.217], [10.214, 7.591, 13.631], [1.648, 9.35, 14.193], [10.397, 3.586, 23.544], [3.425, 9.282, 18.363], [0.044, 4.237, 15.972], [10.396, 10.277, 22.019], [5.146, 9.158, 21.732], [6.887, 5.285, 19.887], [5.168, 6.705, 19.403], [5.145, 6.436, 21.532], [5.146, 3.907, 21.722], [6.894, 3.587, 23.542], [1.658, 2.906, 17.921], [8.646, 9.162, 21.726], [5.163, 1.46, 19.407], [6.896, 5.025, 22.012], [10.398, 6.393, 23.484], [10.394, 1.143, 23.496], [10.288, 2.565, 19.544], [1.645, 9.157, 21.727], [1.826, 8.122, 17.875], [5.133, 5.263, 18.058], [1.645, 7.684, 23.116], [3.399, 0.055, 19.921], [3.422, 3.973, 18.248], [8.647, 3.912, 21.73], [8.701, 10.33, 18.049], [3.399, 7.81, 19.79], [3.406, 2.553, 19.72], [6.758, 9.353, 18.087], [5.154, 1.186, 21.535], [8.646, 6.439, 21.53], [3.393, 8.833, 23.546], [6.863, 0.049, 19.872], [3.287, 5.303, 19.825], [7.125, 0.794, 15.71], [6.819, 4.029, 18.09], [1.646, 2.438, 23.121], [8.654, 6.512, 19.463], [5.145, 7.686, 23.119], [10.477, 5.286, 19.816], [8.617, 5.235, 17.94], [10.398, 5.023, 22.013], [3.396, 6.39, 23.488], [1.65, 6.434, 21.53], [10.394, 8.834, 23.543], [3.396, 10.271, 22.018], [0.1, 9.4, 17.911], [6.895, 6.393, 23.487], [6.896, 8.835, 23.545], [8.647, 1.192, 21.535], [1.622, 1.466, 19.42], [1.648, 3.905, 21.726], [10.195, 7.784, 19.126], [3.397, 3.584, 23.543], [3.397, 5.023, 22.013], [8.645, 7.689, 23.114], [5.147, 2.439, 23.117], [3.398, 1.142, 23.487], [8.661, 1.31, 19.407], [1.642, 1.185, 21.538], [7.086, 7.783, 19.32], [7.559, 8.769, 16.35], [6.896, 10.277, 22.02], [10.387, 4.012, 18.105], [10.48, 0.052, 19.864], [1.644, 5.39, 17.713], [8.646, 2.439, 23.121], [5.094, 0.081, 17.923], [9.948, 1.321, 15.57], [6.9, 1.144, 23.495], [8.636, 2.72, 17.545], [6.975, 2.556, 19.502], [1.657, 6.706, 19.336], [8.457, 2.157, 15.604], [5.129, 4.263, 14.996], [1.63, 5.028, 15.542], [1.757, 0.122, 17.9], [5.046, 8.109, 17.908], [3.431, 4.294, 16.017], [5.762, 9.167, 14.664], [5.438, 7.276, 14.305], [6.209, 0.84, 12.527], [6.735, 3.856, 15.933], [0.701, 5.806, 11.869], [8.311, 2.839, 13.798], [1.501, 6.848, 15.265], [1.852, 4.428, 13.745]]}, "structure_after_r2SCAN": {"cell_angstrom": [10.5, 10.5, 29.0], "elements": "O O O O O O Si Si O Si Si O Si Si O O O Si O O O O O Si O Si O O O O O O Si O O Si Si Si O Si O O O O Si O O O Si O O Si Si Si O Si O O O Si O Si O O O Si O O O Si O O O Hf O Hf O O Hf O O O O O Hf Hf O O O O O O Hf O Hf O O O O Hf O O O O O O Hf Hf Hf Hf O O Hf O O O Hf Hf O O O Hf O O O Hf Hf Hf O Hf O O O Hf Hf O O Hf O O O O O Hf Nb Nb Nb O O O O Nb O O O O O O", "tags": "01001011010111000000111110000110010111011001010100001110001000111111111121122112221212221211211211112221111212112222212221212222212112111211211111111111111111", "positions_angstrom": [[6.141, 8.973, 7.749], [10.54, 3.249, 12.281], [9.391, 1.949, 9.509], [10.166, 5.298, 6.703], [1.557, 7.98, 10.2], [6.963, 2.756, 8.862], [8.34, 3.21, 9.645], [0.739, 8.156, 14.803], [1.742, 6.793, 5.931], [3.165, 8.384, 10.546], [8.683, 5.002, 7.309], [8.753, 0.454, 11.545], [9.0, 3.663, 12.593], [3.142, 9.374, 13.418], [5.403, 3.307, 6.904], [3.148, 7.397, 8.108], [1.824, 9.548, 8.432], [3.17, 6.574, 6.703], [3.683, 3.306, 8.882], [4.172, 9.455, 9.498], [6.99, 9.002, 11.529], [5.075, 5.349, 13.579], [9.003, 7.235, 11.414], [3.753, 3.321, 10.57], [4.031, 7.014, 10.692], [0.199, 6.823, 6.453], [8.494, 9.266, 7.025], [4.538, 7.1, 5.975], [6.724, 8.22, 5.454], [4.191, 1.999, 11.433], [3.874, 0.32, 13.589], [7.877, 6.436, 7.088], [0.592, 8.653, 9.019], [2.285, 3.75, 11.104], [10.077, 9.801, 9.502], [9.032, 0.428, 9.958], [9.929, 6.473, 12.515], [7.298, 9.725, 15.15], [7.638, 0.006, 9.263], [7.414, 7.454, 11.697], [4.988, 2.648, 13.96], [3.407, 5.007, 6.955], [8.854, 4.558, 8.882], [9.057, 5.218, 13.088], [5.357, 8.448, 6.392], [5.225, 2.784, 17.882], [4.016, 9.436, 6.734], [3.831, 7.948, 13.827], [8.147, 7.855, 6.243], [7.968, 3.675, 6.624], [6.979, 1.038, 6.916], [7.304, 10.127, 7.737], [4.811, 1.443, 12.851], [5.152, 5.885, 10.316], [8.159, 9.858, 13.779], [4.506, 4.257, 7.87], [0.11, 7.644, 7.855], [5.345, 5.358, 8.784], [7.082, 7.094, 13.245], [3.329, 9.028, 8.182], [9.567, 7.525, 5.475], [6.842, 2.643, 7.252], [8.122, 3.519, 11.222], [10.484, 8.744, 16.073], [2.98, 9.286, 11.832], [7.512, 10.305, 12.355], [4.768, 4.496, 11.043], [5.619, 6.239, 15.795], [6.583, 6.489, 10.722], [1.29, 4.281, 12.234], [10.278, 7.564, 13.645], [1.738, 9.3, 14.22], [10.551, 3.574, 23.568], [3.57, 9.245, 18.397], [0.167, 4.183, 16.0], [10.549, 10.265, 22.043], [5.3, 9.146, 21.756], [7.04, 5.255, 19.906], [5.319, 6.672, 19.423], [5.299, 6.424, 21.556], [5.3, 3.895, 21.746], [7.047, 3.575, 23.566], [1.803, 2.873, 17.951], [8.799, 9.15, 21.75], [5.31, 1.431, 19.43], [7.049, 5.013, 22.036], [10.552, 6.381, 23.508], [10.547, 1.131, 23.52], [10.426, 2.534, 19.561], [1.798, 9.145, 21.751], [1.972, 8.086, 17.906], [5.283, 5.237, 18.075], [1.798, 7.672, 23.14], [3.549, 0.034, 19.942], [3.568, 3.941, 18.276], [8.8, 3.9, 21.754], [8.849, 10.289, 18.078], [3.545, 7.785, 19.816], [3.551, 2.533, 19.746], [6.902, 9.319, 18.108], [5.307, 1.174, 21.559], [8.799, 6.427, 21.554], [3.546, 8.821, 23.57], [7.012, 0.018, 19.891], [3.439, 5.282, 19.842], [7.225, 0.766, 15.732], [6.97, 3.996, 18.112], [1.799, 2.426, 23.145], [8.805, 6.477, 19.489], [5.299, 7.674, 23.143], [10.627, 5.256, 19.841], [8.765, 5.2, 17.966], [10.551, 5.011, 22.037], [3.55, 6.378, 23.512], [1.804, 6.422, 21.554], [10.548, 8.822, 23.567], [3.549, 10.259, 22.042], [0.246, 9.357, 17.939], [7.048, 6.381, 23.511], [7.05, 8.823, 23.569], [8.8, 1.179, 21.559], [1.77, 1.436, 19.44], [1.801, 3.892, 21.75], [10.339, 7.745, 19.147], [3.55, 3.572, 23.567], [3.55, 5.011, 22.037], [8.798, 7.677, 23.138], [5.301, 2.427, 23.141], [3.552, 1.13, 23.511], [8.803, 1.274, 19.426], [1.795, 1.172, 21.562], [7.252, 7.746, 19.318], [7.687, 8.748, 16.36], [7.05, 10.265, 22.044], [10.524, 3.975, 18.134], [10.632, 0.025, 19.884], [1.786, 5.356, 17.726], [8.8, 2.427, 23.145], [5.246, 0.051, 17.954], [10.037, 1.27, 15.558], [7.054, 1.132, 23.519], [8.767, 2.677, 17.563], [7.126, 2.528, 19.527], [1.803, 6.67, 19.354], [8.564, 2.125, 15.617], [5.239, 4.233, 15.007], [1.744, 4.972, 15.561], [1.892, 0.091, 17.927], [5.195, 8.072, 17.945], [3.545, 4.247, 16.031], [5.859, 9.137, 14.702], [5.529, 7.255, 14.325], [6.278, 0.829, 12.528], [6.845, 3.826, 15.95], [0.754, 5.781, 11.878], [8.398, 2.807, 13.809], [1.587, 6.791, 15.266], [1.914, 4.393, 13.757]]}, "run_times": ["melt and quench of 2 cells with the learned potential PET-MAD, 64 runs (158 atoms): 1,985 to 5,702 s each on 4 vCPUs (AMD EPYC, Intel Xeon).", "r²SCAN relaxation, 128 runs (158 atoms): 85 to 743 s each on 16 vCPUs (AMD EPYC, Intel Xeon).", "HSE06 single point, 4 runs (158 atoms): 402 to 542 s each on 16 vCPUs (AMD EPYC)."]}